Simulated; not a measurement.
{"formula": "Ni5PdSbTe2", "space_group": "I4mm", "property": "optical response and colour of a metal", "method": {"name": "r²SCAN", "program": "dft", "known_error": "In our tests on 21 metals, its reflectance near 633 nm missed the measured one by 4 percentage points in the median, but by 19 to 28 in copper, TiN and AuAl₂, and in an earlier test by 38 in VN."}, "notes": ["The spectrum is that of independent particles, without local fields or spin–orbit coupling. The free electrons' damping isn't calculated, but taken as 0.1 eV. The transitions between bands are smeared by 0.1 eV, and their lifetimes, which would smooth peaks and dips, are left out.", "A reflectance is a flat surface's at normal incidence, and the colour is that of its mirror reflection in daylight. They and ε are means over polarisations. The film is free-standing and has that mean ε, and the sunlight is AM1.5G. The sphere is far smaller than the wavelength, and a value for a range is a mean over photon energy.", "The lowest plasmon is taken as the first energy at which ε₁ rises through zero with an ε₂ under 2, or under 5 if that zero is sharp. The strongest peak of energy loss can lie far higher. Over 8 eV ε₁ often grazes zero, so the plasmon can be many eV wide, and another zero could have counted. Its energy hasn't been tested against measurement."], "values": {"unscreened_plasma_energy_of_free_electrons_eV": 4.1, "least_unscreened_plasma_energy_over_polarisations_eV": 1.51, "polarisation_of_plasmon_and_onset": "across c", "lowest_plasmon_eV": 16.36, "interband_onset_eV": null, "reflectance_percent": {"450 nm": 40, "550 nm": 48, "633 nm": 61, "650 nm": 62}, "permittivity_at_633_nm": {"ε1": -7.4, "ε2": 12}, "interband_ε2": {"0.5 eV": 55, "0.75 eV": 43, "1 eV": 39, "1.25 eV": 26, "1.5 eV": 25, "2 eV": 11, "3 eV": 7.2, "5 eV": 7.3}, "plasmonic_quality_−ε1/ε2_at_633_nm": 0.63, "colour_CIELAB": {"L*": 76, "a*": 5, "b*": 12, "C*": 13}, "sunlight_absorbed_by_an_opaque_piece_percent": 41, "daylight_through_a_10_nm_film_percent": 40, "width_of_hyperbolic_range_eV": 0.0, "absorption_of_a_small_sphere_in_water_um2_per_um3": {"400 to 700 nm": 25, "700 to 1350 nm": 5.3}, "mean_interband_ε2_from_800_to_2500_nm": 36}, "structure": {"cell": {"a": 3.887, "c": 19.266}, "sites": [["Ni", "2a", 0, 0, 0], ["Ni", "4b", 0, 0.5, 0.0871], ["Ni", "4b", 0, 0.5, 0.4117], ["Pd", "2a", 0, 0, 0.3064], ["Sb", "2a", 0, 0, 0.4992], ["Te", "2a", 0, 0, 0.1673], ["Te", "2a", 0, 0, 0.8249]], "relaxed_in": "r²SCAN", "starting_structure": "a calculated one, made by putting other elements into a structure from the Materials Project or the Crystallography Open Database and relaxing it with the learned potential PET-OMat"}, "ground_state": {"method": "r²SCAN", "program": "dft", "energy_above_hull_meV_per_atom": 32, "magnetic_order": "none"}, "notes_on_the_results": {"notes": ["The free electrons' plasma energy is 4.10 eV (4.9 across c and 1.5 along c). The plasmon is given for light polarised across c, where the crystal conducts best. That polarisation's ε₁ first rises through zero at 3.17 eV, but with an ε₂ of 6.6 that is too damped to count as a plasmon. The lowest zero that is sharp, or has little loss, is the plasmon at 16.36 eV.", "For light polarised across c, the ε₂ of the transitions between bands is already over 1 at 0.3 eV, the lowest energy that is looked at, so no onset is given. A clear window, in which it stays under 1 just above the plasmon, is looked for only where the plasmon lies under 5 eV.", "At 633 nm, depending on the polarisation, it reflects 60% across c and 62% along c, a contrast of 2 points.", "The absorption of a small sphere of it in water has no strong, clear peak between 0.5 and 5 eV, but rises to 51 μm² per μm³ by 5 eV. The sphere's plasmon needs ε₁ near −3.5 and a small ε₂.", "From 2.45 eV to 3.16 eV, ε₁ is negative for one polarisation and positive for another, and that is the widest of several such stretches. But to count as hyperbolic it has to be larger in size than ε₂ in both, and no such range is 0.05 eV wide. Within that stretch it comes nearest at 2.55 eV, where ε is −2.1 + 9.2i across c and 1.5 + 6.1i along c."]}, "run_times": {"this_property": ["r²SCAN single point with independent-particle optics (9 atoms, 512 k-points, 155 bands, k·p interpolation between the k-points): 3.1 min on 4 vCPUs (AMD EPYC)."]}}